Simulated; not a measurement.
{"formula": "Ce5Sn4", "space_group": "Pnma", "property": "a calculation that gave no result", "of": {"calculation": "relaxation and ground state"}, "method": {"name": "r²SCAN", "program": "dft"}, "structure": {"cell": {"a": 8.333, "b": 16.001, "c": 8.473}, "sites": [["Ce", "4c", 0.197, 0.25, 0.009], ["Ce", "8d", 0.01, 0.093, 0.723], ["Ce", "8d", 0.125, 0.616, 0.842], ["Sn", "4c", 0.072, 0.25, 0.422], ["Sn", "4c", 0.328, 0.25, 0.65], ["Sn", "8d", 0.213, 0.04, 0.022]], "relaxed_in": null, "starting_structure": "a measured one from the Crystallography Open Database"}, "notes_on_the_results": {"notes": ["It was stopped before it finished."]}, "run_times": {"relaxation_and_ground_state": ["The learned potential PET-MAD, first guess at the structure, which DFT may not use (36 atoms): 13 s on 4 vCPUs (Intel Xeon).", "r²SCAN single point, with its SCF unconverged, 2 runs (36 atoms, 8 k-points, spin-polarised): 11 to 33 min each on 4 vCPUs.", "r²SCAN single point, with its SCF unconverged, 13 runs (spin-polarised): from 13 min (36 atoms, 48 k-points, light settings) to 65 min (72 atoms, 24 k-points, light settings) on 16 vCPUs, summing to 7.8 h.", "r²SCAN single point (36 atoms, 8 k-points, spin-polarised): 5.9 min on one H100 GPU.", "r²SCAN single point (36 atoms, 8 k-points, spin-polarised): 47 min on 16 vCPUs (Intel Xeon).", "r²SCAN single point, 13 runs (spin-polarised): from 59 min (36 atoms, 48 k-points, light settings) to 3.4 h (72 atoms, 24 k-points, light settings) on 32 vCPUs, summing to 25 h.", "r²SCAN relaxation, with its SCF unconverged, 2 runs (36 atoms, spin-polarised): 32 s (18 k-points) and 62 s (48 k-points) on one H100 GPU.", "r²SCAN relaxation, 2 runs (36 atoms, spin-polarised): 12 min (18 k-points, 5 steps) and 35 min (48 k-points, 10 steps) on one H100 GPU.", "r²SCAN single point (36 atoms, 48 k-points, light settings): 47 s on 16 vCPUs (Intel Xeon).", "Together these used 926 vCPU-hours and 55 min of an H100."]}}